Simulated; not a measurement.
{"formula": "SrAs2", "space_group": "Imma", "property": "relaxed structure and formation energy", "method": {"name": "r²SCAN+rVV10", "program": "dft"}, "notes": ["A learned potential took the relaxation's first steps, and DFT finished it. No distortion of lower symmetry was looked for, except any that an order of spins or orbitals brings, so the crystal may be unstable against one.", "The hull is built from a list of measured and predicted phases of these elements, in the same method. Most of those were relaxed by a learned potential and then loosely by DFT, which in a few left the potential's cell as it was.", "The states at the Fermi level are averaged over about 0.1 eV.", "A label such as As1 counts that element's sites, in the structure's order.", "The formation energy is relative to fcc Sr (ferromagnetic in r²SCAN+rVV10, unlike the real metal; the moments lower that metal by about 8 meV per Sr atom) and grey As."], "caution": "Some of these results are doubtful; see the notes after them.", "values": {"formation_energy_eV_per_atom": -0.829, "energy_above_hull_meV_per_atom": 112, "cohesive_energy_eV_per_atom": 3.52, "band_gap_eV": 0.0, "states_at_fermi_level_per_eV_per_atom": 0.24, "unenhanced_sommerfeld_coefficient_mJ_per_K2_per_mol_of_atoms": 0.56, "density_g_per_cm3": 5.01, "volume_Å3_per_atom": 26.21, "magnetic_order": "none", "dimensions_of_bonding": 3, "is_polar": false, "nearest_neighbours_Å": {"As–As": 2.47, "Sr–As": 3.27}, "neighbours": {"Sr": "12 As at 3.27 to 3.81 Å", "As1": "3 As (1 at 2.47 and 2 at 2.53 Å) and 6 Sr (2 at 3.28 and 4 at 3.52 Å)", "As2": "1 As at 2.47 Å and 6 Sr (4 at 3.27 and 2 at 3.81 Å)"}, "lowest_mixture_of_other_formulas": [{"formula": "SrAs3", "space_group": "C2/m", "share_of_atoms": 0.533, "formation_energy_eV_per_atom": -0.746, "structure_is_from": "the Materials Project"}, {"formula": "Sr3As4", "space_group": "Fdd2", "share_of_atoms": 0.467, "formation_energy_eV_per_atom": -1.163, "structure_is_from": "the Materials Project"}], "energy_above_that_mixture_meV_per_atom": 112}, "structure": {"cell": {"a": 4.194, "b": 4.679, "c": 16.025}, "sites": [["Sr", "4e", 0, 0.25, 0.1281], ["As", "4e", 0, 0.25, 0.5297], ["As", "4e", 0, 0.25, 0.6841]], "relaxed_in": "r²SCAN+rVV10", "before_relaxation": {"source": "a calculated one from the Alexandria database", "space_group": "Imma", "cell": {"a": 4.227, "b": 4.717, "c": 16.245}, "sites": [["Sr", "4e", 0, 0.25, 0.1266], ["As", "4e", 0, 0.25, 0.5312], ["As", "4e", 0, 0.25, 0.6877]]}}, "notes_on_the_results": {"notes": ["Through its 12 As, Sr shares faces with 8 Sr, and edges with 12 Sr.", "The strongest bonds, judged by their lengths, form layers, but the longer bonds between those add up to enough for the network to count as three-dimensional. They wouldn't if all were about 0.1 Å longer, so calling it three-dimensional says little about how firmly the layers hold.", "Another structure of this formula, one built by analogy with a form of SrSb₂, in space group P2_1/m, lies 86 meV per atom below the crystal. That structure has a formation energy of −0.915 eV per atom and 25.5 Å³ per atom, and is listed with 6 atoms in its primitive cell. On its own mesh of k-points, that structure's gap is zero in r²SCAN+rVV10.", "No moments survive from a start with parallel spins.", "Its electrons could fill whole bands, but these overlap the next by at least 1.56 eV."], "on_the_method": {"known_error": "On compounds with a large volume per atom in our tests, it missed measured formation enthalpies by 0.06 eV per atom and volumes by 1.7% on average. Its competing phases and elements may have used any of our builds. Put on one zero, their energies agreed within 0.13 meV per atom in nine of ten, but about one magnetic run in fifty ended in another state."}}, "run_times": {"relaxation_and_ground_state": ["The learned potential PET-MAD, first guess at the structure, which DFT may not use (6 atoms): 13 s on 4 vCPUs (Intel Xeon).", "r²SCAN+rVV10 single point, 3 runs (6 atoms): from 9 s (240 k-points, light settings) to 17 s (64 k-points, spin-polarised) on 4 vCPUs (Intel Xeon), summing to 39 s.", "r²SCAN+rVV10 relaxation, 2 runs (6 atoms): 7 s (243 k-points, 9 steps) and 12 s (576 k-points, 7 steps) on 16 vCPUs.", "r²SCAN+rVV10 single point with band energies (6 atoms, 336 k-points, bands at 229 k-points): 16 s on 16 vCPUs (Intel Xeon).", "Together these used 13 vCPU-minutes."]}}